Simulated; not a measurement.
{"formula": "SrLa2O4", "space_group": "Fd-3m", "property": "Seebeck coefficient against doping and temperature", "of": {"carriers": "holes"}, "method": {"name": "Boltzmann equation at a constant relaxation time, on r²SCAN's bands with spin–orbit coupling", "program": "The DFT code and BoltzTraP2 26.3.1", "known_error": "In our only tests with gaps over 1 eV in r²SCAN, on three oxides and TiCoSb, whose gaps reach 2.2 eV, it fell short of all 14 measured coefficients, typically by a third."}, "notes": ["BoltzTraP2 interpolated the bands from 39 k-points that symmetry leaves distinct, and misses further points near the edges by about 3 meV.", "Each mass is that of one parabolic band with as many holes and the same conductivity or Seebeck coefficient.", "While one sign of carrier conducts, the coefficient depends on how the relaxation time changes with energy, and not on its length. The second set of values has scattering in proportion to the density of states, which in doped crystals missed measurements by more, nearly always falling short, and sometimes had the wrong sign.", "Doping only moves the Fermi level in the static crystal's bands, which is crude at 10²¹ per cm³. Phonon drag and polarons are left out, and whether the crystal can be so doped or so heated isn't calculated.", "The remaining notes are on the crystal's structure and ground state.", "The gap in r²SCAN is typically 20 to 30% too narrow, by our tests."], "caution": "Some of these results are doubtful; see the notes after them.", "structure": {"origin_choice": 2, "cell": {"a": 10.321}, "sites": [["Sr", "8a", 0.125, 0.125, 0.125], ["La", "16d", 0.5, 0.5, 0.5], ["O", "32e", 0.264, 0.264, 0.264]], "relaxed_in": "r²SCAN", "starting_structure": "a calculated one from the Materials Project"}, "values": {"net_doping_per_cm3": [1e+18, 1e+19, 1e+20, 1e+21], "seebeck_coefficient_microvolt_per_K": {"300 K": [790, 592, 395, 204], "600 K": [862, 664, 466, 268], "900 K": [898, 700, 502, 304]}, "seebeck_coefficient_with_scattering_by_density_of_states_microvolt_per_K": {"300 K": [677, 479, 284, 112], "600 K": [805, 607, 410, 219], "900 K": [868, 670, 472, 277]}, "conductivity_over_relaxation_time_1e18_per_ohm_m_s": {"300 K": [0.0049, 0.049, 0.49, 4.3], "600 K": [0.0027, 0.027, 0.27, 2.6], "900 K": [0.002, 0.02, 0.2, 1.9]}, "fermi_level_below_the_valence_band_top_eV": {"300 K": [-0.17, -0.11, -0.05, 0.01], "600 K": [-0.42, -0.3, -0.18, -0.06], "900 K": [-0.68, -0.5, -0.32, -0.14]}, "conductivity_mass_in_electron_masses": {"300 K": [5.7, 5.7, 5.8, 6.5], "600 K": [10, 10, 10, 11], "900 K": [14, 14, 14, 15]}, "seebeck_mass_in_electron_masses": {"300 K": [9.9, 10, 10, 10], "600 K": [8.7, 8.7, 8.7, 8.5], "900 K": [7.6, 7.7, 7.6, 7.5]}, "highest_power_factor_over_relaxation_time_1e10_W_per_m_K2_s": {"300 K": 18, "600 K": 18, "900 K": 18}, "doping_at_that_power_factor_per_cm3": {"300 K": 1e+21, "600 K": 1e+21, "900 K": 1e+21}, "seebeck_coefficient_at_that_power_factor_microvolt_per_K": {"300 K": 204, "600 K": 268, "900 K": 304}, "gap_of_these_bands_eV": 4.23}, "ground_state": {"method": "r²SCAN", "program": "dft", "energy_above_hull_meV_per_atom": 72, "magnetic_order": "none"}, "notes_on_the_results": {"notes": ["The holes are so heavy that they may hop rather than move in bands, which the calculation assumes.", "The bands have a gap of 4.23 eV, against a gap of 4.25 eV without spin–orbit coupling. r²SCAN puts empty f bands too low and filled ones too high, so these results would be unreliable if the narrow f bands of La lay near a band edge, which this calculation doesn't tell.", "Within 0.3 eV of their top, the valence bands have maxima at Γ (one valley, shared by 3 bands), at L (4 valleys, 0.02 eV lower), at L (4 valleys, 0.05 eV lower), at X (3 valleys, 0.08 eV lower) and further off at other points. Valleys with a barrier of under 15 meV between them count as one.", "The highest power factor is sought among the dopings of 10¹⁷ to 10²¹ per cm³ that give the coefficient the carriers' own sign, and leave the Fermi level within 0.5 eV of the gap. At 300, 600 and 900 K it is still rising at one of those limits.", "The remaining notes are on the crystal's structure and ground state.", "Another structure of this formula, one from the Materials Project in space group Pnma, lies 30 meV per atom below the crystal."]}, "run_times": {"this_property": ["r²SCAN+SOC single point with band energies, 3 runs (14 atoms, 4×4×4 k-mesh): from 12 s (bands at 10 k-points) to 19 s (bands at 47 k-points) on 16 vCPUs (AMD EPYC), summing to 43 s.", "BoltzTraP2, band interpolation and Boltzmann transport (14 atoms, 21 bands, 39 irreducible k-points): 6 s on 4 vCPUs (Intel Xeon).", "BoltzTraP2, band interpolation and search for valleys (14 atoms, 21 bands, 39 irreducible k-points): 2 s on 4 vCPUs (Intel Xeon).", "Together these used 12 vCPU-minutes."]}}